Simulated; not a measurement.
{"formula": "TlBS2", "space_group": "R-3m", "property": "lattice thermal conductivity", "of": {"temperature_K": 600}, "method": {"name": "the phonons' Boltzmann equation with three-phonon, four-phonon and isotope scattering, and wave-like tunnelling between branches, on forces from r²SCAN", "program": "The DFT code, phono3py 4.13 and FourPhonon 1.3, with our own scripts for the force constants", "known_error": "In our test of r²SCAN near 300 K on 7 crystals with such strongly damped phonons, it was typically a factor of 1.4 from the measured value, and mostly too low."}, "notes": ["The conductivity is a mean over directions, for the perfect lattice as it is at 0 K, whether or not that survives to this temperature.", "The force constants were fitted to the forces in 58 randomly displaced supercells, with Born charges found by perturbation theory with r²SCAN.", "The strongest bonds set the cubic forces' share, which says little of a loosely held atom.", "The carriers' medians are weighted by the heat that each mode carries, and that of the free path needn't be the product of the other two. These medians follow whichever modes still carry the heat, so more scattering can raise them.", "The carriers' speed along a direction is only its part that way, and the figures that name no direction are of the mean.", "Branches are counted from the lowest at each wavevector.", "The phonons' mesh has 225 wavevectors, and a listed mode's share of the heat is that of all its equivalent wavevectors together. The modes nearest Γ also stand for the longer waves that the mesh misses, so their shares, and those of the lowest frequencies, depend on the mesh. The four-phonon rates are sampled at random, so the lifetime and share of a mode that is scattered mostly that way can be far off.", "Tunnelling between branches is in the conductivity, and is left out of the shares of the heat and of the medians.", "Wavevectors q are in the reciprocal axes of the conventional cell.", "The vibrations are calculated without spin–orbit coupling, which can shift them with such heavy atoms.", "The remaining notes are on the crystal's structure and ground state.", "The gap in r²SCAN is typically 20 to 30% too narrow, by our tests."], "caution": "Some of these results are doubtful; see the notes after them.", "values": {"conductivity_W_per_m_K": 0.59, "conductivity_by_axis_W_per_m_K": {"a": 0.79, "b": 0.79, "c": 0.21}, "isotopically_pure_conductivity_W_per_m_K": 0.6, "conductivity_in_100_nm_grains_W_per_m_K": 0.58, "conductivity_by_axis_within_one_100_nm_grain_W_per_m_K": {"a": 0.77, "b": 0.77, "c": 0.2}, "frequency_below_which_heat_is_carried_in_100_nm_grains_cm-1": {"50%": 130, "90%": 326}, "percent_of_heat_by_the_lowest_three_branches_in_100_nm_grains": 38, "lattice_thermal_diffusivity_mm2_per_s": 0.33, "isochoric_heat_capacity_MJ_per_m3_K": 1.82, "heat_carriers": {"median_free_path_nm": 1.4, "median_speed_km_per_s": 1.5, "median_lifetime_ps": 1.0, "percent_of_heat_capacity_that_carries_half_the_heat": 3.5}, "heat_carriers_along_the_best_direction": {"median_speed_km_per_s": 1.2, "median_lifetime_ps": 0.89, "percent_of_heat_capacity_that_carries_half_the_heat": 2.4}, "heat_carriers_along_the_worst_direction": {"median_speed_km_per_s": 1.3, "median_lifetime_ps": 4.5, "percent_of_heat_capacity_that_carries_half_the_heat": 0.12}, "frequency_below_which_heat_is_carried_cm-1": {"50%": 113, "90%": 325}, "percent_of_heat_by_frequency_cm-1": {"0 to 50": 46, "50 to 100": 3, "100 to 150": 6, "150 to 200": 8, "200 to 250": 10, "250 to 300": 12, "300 to 350": 8, "350 to 400": 3, "over 400": 3}, "percent_of_heat_by_branch": {"1": 17, "2": 15, "3": 8, "4": 0, "5": 1, "6": 0, "7 to 72": 59}, "modes_that_carry_the_most_heat": [{"branch": 2, "at": "q = (1/5, 0, 0)", "equivalent_wavevectors": 6, "frequency_cm-1": 15, "speed_km_per_s": 1.7, "lifetime_ps": 10, "percent_of_heat": 4.4}, {"branch": 1, "at": "q = (1/5, 0, 0)", "equivalent_wavevectors": 6, "frequency_cm-1": 7, "speed_km_per_s": 1.2, "lifetime_ps": 12, "percent_of_heat": 2.5}, {"branch": 3, "at": "q = (1/5, 0, 0)", "equivalent_wavevectors": 6, "frequency_cm-1": 23, "speed_km_per_s": 2.5, "lifetime_ps": 2.7, "percent_of_heat": 2.5}, {"branch": 1, "at": "q = (1/5, 0, 1/3)", "equivalent_wavevectors": 6, "frequency_cm-1": 17, "speed_km_per_s": 1.9, "lifetime_ps": 5.7, "percent_of_heat": 2.5}, {"branch": 2, "at": "q = (1/5, 0, 1/3)", "equivalent_wavevectors": 6, "frequency_cm-1": 17, "speed_km_per_s": 1.6, "lifetime_ps": 7.5, "percent_of_heat": 2.2}, {"branch": 1, "at": "q = (0, 1/5, 1/3)", "equivalent_wavevectors": 6, "frequency_cm-1": 15, "speed_km_per_s": 1.6, "lifetime_ps": 7.3, "percent_of_heat": 2.2}, {"branch": 2, "at": "q = (0, 1/5, 1/3)", "equivalent_wavevectors": 6, "frequency_cm-1": 16, "speed_km_per_s": 1.9, "lifetime_ps": 4.7, "percent_of_heat": 2.0}, {"branch": 3, "at": "q = (0, 0, 1/3)", "equivalent_wavevectors": 2, "frequency_cm-1": 16, "speed_km_per_s": 2.5, "lifetime_ps": 7.2, "percent_of_heat": 1.9}], "heat_capacity_weighted_anharmonic_linewidth_percent_of_frequency": 7.7, "that_linewidth_without_four_phonon_scattering_percent": 4.8, "cubic_forces_at_classical_thermal_displacements_percent_of_harmonic": 23, "four_phonon_percent_of_heat_carrying_phonons_scattering": 26, "tunnelling_percent_of_conductivity": 54}, "structure": {"cell": {"a": 10.01, "c": 17.75}, "sites": [["Tl", "18h", 0.1338, 0.8662, 0.0919], ["B", "18h", 0.1022, 0.8978, 0.2959], ["S", "18h", 0.1062, 0.8938, 0.7375], ["S", "18h", 0.1256, 0.8744, 0.4056]], "relaxed_in": "r²SCAN", "starting_structure": "a measured one from the Crystallography Open Database"}, "ground_state": {"method": "r²SCAN", "program": "dft", "energy_above_hull_meV_per_atom": 0, "magnetic_order": "none"}, "notes_on_the_results": {"notes": ["The conductivity would be 23% higher without four-phonon scattering, and unchanged in the relaxation-time approximation.", "Our own correction for the longest sound waves, which phono3py's mesh samples poorly, gives 4% of the conductivity.", "The grains' walls are taken to scatter every phonon. The conductivity in grains includes 0.32 W/(m K) of tunnelling, which was calculated again with the walls' scattering added to the modes' widths. The values by axis within one grain include tunnelling.", "Tunnelling isn't calculated again for the mean values without four-phonon scattering and with one isotope of each element, but is held at 0.32 W/(m K).", "By the fitted force constants, the lowest optical mode at Γ is 28 cm⁻¹, with 100% of its kinetic energy on Tl; and the lowest mode of the waves that double the cell, at q = (0, 0, 3/2), is 14 cm⁻¹, moving the atoms mostly perpendicular to c, with 79% of its kinetic energy on Tl and 18% on S. Under 40 cm⁻¹ the fit can be off by tens of cm⁻¹, and can hide a weak instability. A mode can be low because its atoms are heavy, so these shares needn't show which atom is held most loosely.", "At 600 K its phonons are strongly damped. Heat then also shifts their frequencies, which is left out, and can change the value by a third or more.", "A separate calculation of its harmonic spectrum, by frozen waves, found no imaginary mode at its own wavevectors."]}, "run_times": {"this_property": ["Drawing of randomly displaced supercells: 3 s on 4 vCPUs (AMD EPYC).", "r²SCAN single point, 62 runs: from 8 s (72 atoms, 4 k-points) to 46 s (120 atoms, 12 k-points) on 16 vCPUs (AMD EPYC), summing to 17 min.", "r²SCAN DFPT permittivity and Born charges with their ground state (24 atoms, 50 k-points, further k-points of its own for the field's response): 25 s on 16 vCPUs (AMD EPYC).", "phono3py and FourPhonon, phonon Boltzmann transport with three-phonon scattering and randomly sampled four-phonon processes, after a fit of force constants to given forces (24 atoms, 225 three-phonon q-points): 5.1 min on 16 vCPUs (AMD EPYC).", "Together these used 6.0 vCPU-hours."]}}